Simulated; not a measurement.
{"series": "Substitutes for Al, and its vacancy, at the perfect 60° dislocation (Al core) in AlAs", "what_changes": "the defect", "about": "These values are gathered from the members' own records, and the series may have further members that aren't given here. A pair of members is compared in the methods that have both. The methods disagree on it if two put it in opposite orders, each by more than any stated margin, and it's otherwise too close to tell if one is within that margin. Signs are counted likewise. A percentage is null where the mean size is within the margin. Agreement between methods doesn't show that they're right.", "quantities": [{"quantity": "the binding energy at the best place found, with the Fermi level at mid-gap unless a note says otherwise, in eV (positive for attraction)", "methods_and_checks": ["Plane-wave PAW DFT, on periodic arrays of dislocations 1 to 4 nm apart. r²SCAN relaxed the structures, and the other methods are single points. This kind of calculation missed its small check against measurements. In Si, r²SCAN binds neutral O 44% and neutral B 90% more strongly than measured, and neutral Au 53% more weakly, though measurements average over sites. A weaker check of sites, mostly against images of nitride alloys, passed with 9 of 10: in eight cases in GaN, AlN and diamond (four from one experiment) r²SCAN puts the solute on the observed side of the core, as its size alone would, and in GaN it picks the dislocation that gathers more Al, but not the one that gathers more Mg. Binding energies in other hosts, and the charge levels, are unchecked."], "members": [{"member": "vacancy", "note": "Its charge is −1 at the core and −2 in the perfect crystal. Its record lists doubts.", "r²SCAN": 3.36, "HSE06": 3.54, "dielectric-dependent r²SCAN hybrid": 3.51}, {"member": "Be", "note": "Its charge is −1 at the core and −1 in the perfect crystal. Its record lists doubts.", "r²SCAN": 0.51, "HSE06": 0.47, "dielectric-dependent r²SCAN hybrid": 0.51}, {"member": "B", "r²SCAN": 1.04, "HSE06": 0.91, "dielectric-dependent r²SCAN hybrid": 1.07}, {"member": "C", "note": "Its charge is −1 at the core and 0 in the perfect crystal. The guest has left its site and is bonded to Al, as when it changes places with a neighbour, both at the core and in the perfect crystal. Its record lists doubts.", "r²SCAN": 3.66, "HSE06": 3.61, "dielectric-dependent r²SCAN hybrid": 3.76}, {"member": "Mg", "note": "Its charge is −1 at the core and −1 in the perfect crystal. Its record lists doubts.", "r²SCAN": 0.69, "HSE06": 0.71, "dielectric-dependent r²SCAN hybrid": 0.71}, {"member": "Si", "note": "Its charge is −1 at the core and +1 in the perfect crystal. Its record lists doubts.", "r²SCAN": 1.16, "HSE06": 0.94, "dielectric-dependent r²SCAN hybrid": 1.09}, {"member": "P", "note": "Its charge is 0 at the core and +1 in the perfect crystal. The guest has left its site and is bonded to Al, as when it changes places with a neighbour, both at the core and in the perfect crystal.", "r²SCAN": 3.25, "HSE06": 3.18, "dielectric-dependent r²SCAN hybrid": 3.32}, {"member": "Ti", "r²SCAN": 0.49, "HSE06": 0.5, "dielectric-dependent r²SCAN hybrid": 0.5}, {"member": "Cr", "note": "Its charge is 0 at the core and −1 in the perfect crystal. The main value in HSE06 and the dielectric-dependent r²SCAN hybrid is for another structure at the core, which was relaxed with 5 μB, while r²SCAN's has 3.", "r²SCAN": 1.21, "HSE06": 1.24, "dielectric-dependent r²SCAN hybrid": 1.2}, {"member": "Mn", "note": "Its charge is −1 at the core and −1 in the perfect crystal. Its record lists doubts.", "r²SCAN": 0.6, "HSE06": 0.66, "dielectric-dependent r²SCAN hybrid": 0.65}, {"member": "Fe", "note": "Its charge is 0 at the core and −1 in the perfect crystal.", "r²SCAN": 0.98, "HSE06": 0.77, "dielectric-dependent r²SCAN hybrid": 0.78}, {"member": "Ni", "note": "Its charge is 0 at the core and −1 in the perfect crystal.", "r²SCAN": 1.46, "HSE06": 1.38, "dielectric-dependent r²SCAN hybrid": 1.24}, {"member": "Cu", "note": "Its charge is 0 at the core and −1 in the perfect crystal.", "r²SCAN": 1.69, "HSE06": 1.88, "dielectric-dependent r²SCAN hybrid": 1.76}, {"member": "Zn", "note": "Its charge is −1 at the core and −1 in the perfect crystal. Its record lists doubts.", "r²SCAN": 0.85, "HSE06": 0.8, "dielectric-dependent r²SCAN hybrid": 0.82}, {"member": "Ga", "r²SCAN": 0.6, "HSE06": 0.54, "dielectric-dependent r²SCAN hybrid": 0.59}, {"member": "Ge", "note": "Its charge is −1 at the core and +1 in the perfect crystal. Its record lists doubts.", "r²SCAN": 1.45, "HSE06": 1.2, "dielectric-dependent r²SCAN hybrid": 1.38}, {"member": "As", "note": "Its charge is 0 at the core and +1 in the perfect crystal.", "r²SCAN": 3.04, "HSE06": 2.96, "dielectric-dependent r²SCAN hybrid": 3.11}, {"member": "Cd", "note": "Its charge is −1 at the core and −1 in the perfect crystal. Its record lists doubts.", "r²SCAN": 1.05, "HSE06": 1.0, "dielectric-dependent r²SCAN hybrid": 1.01}, {"member": "In", "r²SCAN": 0.58, "HSE06": 0.54, "dielectric-dependent r²SCAN hybrid": 0.56}, {"member": "Sn", "note": "Its charge is 0 at the core and +1 in the perfect crystal.", "r²SCAN": 1.08, "HSE06": 0.89, "dielectric-dependent r²SCAN hybrid": 1.04}, {"member": "Au", "note": "Its charge is −2 at the core and −1 in the perfect crystal. Its record lists doubts.", "r²SCAN": 2.8, "HSE06": 2.64, "dielectric-dependent r²SCAN hybrid": 2.78}], "agreement": {"margin": 0.03, "all methods": {"on_each_member's_sign": {"agree": 21, "disagree": 0}, "on_each_pair's_order": {"agree": 198, "disagree": 5, "too_close_to_tell": 7}}, "HSE06 against r²SCAN": {"on_each_member's_sign": {"agree": 21, "disagree": 0}, "on_each_pair's_order": {"agree": 198, "disagree": 2, "too_close_to_tell": 10}, "mean_difference": -0.0567, "mean_absolute_difference_as_percent_of_the_mean_size": 6.9, "mean_absolute_difference_in_changes_between_members_as_percent_of_their_mean_size": 11.7}, "dielectric-dependent r²SCAN hybrid against r²SCAN": {"on_each_member's_sign": {"agree": 21, "disagree": 0}, "on_each_pair's_order": {"agree": 200, "disagree": 1, "too_close_to_tell": 9}, "mean_difference": -0.00762, "mean_absolute_difference_as_percent_of_the_mean_size": 4.1, "mean_absolute_difference_in_changes_between_members_as_percent_of_their_mean_size": 8.5}}}]}